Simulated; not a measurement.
{"formula": "CoV2O6", "space_group": "P-1", "property": "magnetic ordering temperature, exchange couplings and magnons", "method": {"name": "r²SCAN+U (U = 2.3 eV on Co and 1 eV on V) fit to collinear orders' energies, with a classical Monte Carlo", "program": "The DFT code and UppASD 6.0.2", "known_error": "On oxides and fluorides with a U it was mostly too low, and came within a quarter of the measured ordering temperature for 7 of 9 in our first test but only 1 of 11 in a second, where it gave 0.1 to 2 times the measured one, and it was far too high for a ferromagnetic iodide."}, "notes": ["These values belong to the calculated collinear order, which may well not be the real one, and another order would have others.", "The couplings are from the energies of collinear orders, with the relaxed crystal held. 20 runs were made, in cells of up to 54 atoms. The k-meshes have 16 to 36 points.", "The Curie–Weiss temperature is much rougher than an ordering temperature, and can have the wrong sign where couplings compete.", "A coupling's neighbours are the number of such pairs that an atom of its first site has, on average.", "With the same couplings, quantum spins S would have mean-field and Curie–Weiss temperatures (S + 1)/S times as large as these classical ones.", "With a U the couplings and magnons may still be too strong. Classical spins order too low, which can hide that in the temperature.", "An element's sites are numbered as they come in the structure.", "The remaining notes are on the crystal's structure and ground state.", "In our tests on oxides, the gap in r²SCAN with a U missed measured ones by 0.5 eV on average, and was about as often too wide as too narrow.", "r²SCAN+U can choose the wrong magnetic order, or give one to a crystal that really has none."], "caution": "The crystal's structure or ground state is in some doubt; see the notes after the results.", "structure": {"cell": {"a": 4.799, "b": 7.198, "c": 8.866, "alpha": 102.11, "beta": 90.15, "gamma": 93.88}, "sites": [["Co", "1a", 0, 0, 0], ["Co", "2i", 0.0137, 0.0143, 0.6671], ["V", "2i", 0.1196, 0.5823, 0.7632], ["V", "2i", 0.4545, 0.7121, 0.1066], ["V", "2i", 0.4583, 0.7122, 0.4687], ["O", "2i", 0.1076, 0.8211, 0.8009], ["O", "2i", 0.172, 0.8446, 0.1405], ["O", "2i", 0.173, 0.8438, 0.48], ["O", "2i", 0.2029, 0.5237, 0.2536], ["O", "2i", 0.2981, 0.5252, 0.5858], ["O", "2i", 0.2976, 0.5273, 0.9224], ["O", "2i", 0.3412, 0.1686, 0.3936], ["O", "2i", 0.3443, 0.1676, 0.9897], ["O", "2i", 0.3654, 0.2171, 0.7011]], "relaxed_in": "r²SCAN+U (U = 2.3 eV on Co and 1 eV on V)", "starting_structure": "a measured one from the Crystallography Open Database"}, "values": {"curie_temperature_K": null, "mean_field_temperature_K": null, "curie_weiss_temperature_K": 16, "model_keeps_the_order": null, "magnon_bandwidth_meV": null, "mean_spins_with_what_they_induce_μB": {"Co1": 3.0, "Co2": 3.0}, "chief_couplings": [{"pair": "Co2–Co2", "distance_Å": 2.93, "neighbours": 1, "J_meV": 2.29}, {"pair": "Co2–Co2", "distance_Å": 4.8, "neighbours": 2, "J_meV": 0.13}, {"pair": "Co2–Co2", "distance_Å": 5.53, "neighbours": 1, "J_meV": 0.38}, {"pair": "Co2–Co2", "distance_Å": 5.95, "neighbours": 1, "J_meV": -0.48}, {"pair": "Co1–Co2", "distance_Å": 2.98, "neighbours": 2, "J_meV": 2.1}, {"pair": "Co1–Co2", "distance_Å": 5.59, "neighbours": 2, "J_meV": 0.38}, {"pair": "Co1–Co2", "distance_Å": 5.89, "neighbours": 2, "J_meV": -0.28}, {"pair": "Co1–Co2", "distance_Å": 7.09, "neighbours": 2, "J_meV": -0.05}, {"pair": "Co1–Co1", "distance_Å": 4.8, "neighbours": 2, "J_meV": -0.4}]}, "ground_state": {"method": "r²SCAN+U", "program": "dft", "energy_above_hull_meV_per_atom": 0, "magnetic_order": "ferromagnetic", "kind_of_order_is_decided_in_this_method": false}, "notes_on_the_results": {"notes": ["They are fitted to E = −Σ J e·e over pairs of unit vectors, so a positive J favours parallel spins. There are 12 couplings, out to 7.4 Å, which take in those of longer bonds. Of the couplings, 3 are too small to tell from none, and taken as none. The fit has no separate term for 2 bonds within that reach. The fit misses the energies by 0.04 meV per spin, where those energies span 5.1 meV per spin.", "All of one atom's couplings add up to: Co1 +3.48, Co2 +4.58 meV.", "Cooled in UppASD, the model ends in another collinear order, 0.07 meV per spin below this order. That gain is 3.1% of the cooled state's energy. In that state the Co1–Co2 pairs at 7.09 Å that are parallel in this order have a mean cosine of −1.00. The gain is under twice what the fit misses its own energies by, so it doesn't show which state is really lower.", "In a classical Monte Carlo (UppASD) the cooled state orders at 6.1 K, against 17 K in mean field. Since that state isn't the collinear order that was calculated, neither of its temperatures is given as a value.", "The remaining notes are on the crystal's structure and ground state.", "The magnetic order is undecided, since the lowest states are too close to rank with confidence."]}, "run_times": {"this_property": ["r²SCAN+U single point, 20 runs (spin-polarised): from 11 s (27 atoms, 36 k-points) to 75 s (54 atoms, 3×3×3 k-mesh) on 16 vCPUs (AMD EPYC), summing to 12 min.", "UppASD, classical Heisenberg Monte Carlo temperature scan with the model's ground state (3 spins and 14 couplings per cell, supercells of some thousands of spins): 25 s on 16 vCPUs (Intel Xeon).", "Together these used 3.3 vCPU-hours."]}}